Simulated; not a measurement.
{"material": "amorphous Hf₃₃Zr₃₁Ta₂₁Al₁₅ oxide", "family": "amorphous high-κ oxides", "design": {"base": "Hf", "second": "Ta", "second_percent": 21, "third": "Zr", "third_percent": 31, "fourth": "Al", "fourth_percent": 15, "nitrogen": 0}, "nominal_atomic_percent": {"Al": 4.95, "Hf": 10.89, "O": 67.0, "Ta": 6.93, "Zr": 10.23}, "method": "One cell of this glass, which learned potentials quenched from the melt and DFT then relaxed. One cell's values scatter about the glass's. Springs kept the hot anions from pairing. So fast a quench leaves more disorder than a real glass has, and the composition may really crystallise or unmix. VASP then calculated the cells in r²SCAN+rVV10 at one k-point, without spin. A cell counts as relaxed if no force is over 0.15 eV/Å. A learned potential proposes how the ions follow a strain or a field, and directions in which it slides are pinned. That can leave one cell's modulus a fifth too high. The moduli are Voigt's averages, an upper bound. Neighbours are counted within 1.32 times the cation's usual distance to its three nearest anions, and their means are over the cations. The mean bond length averages each kind of bond's median. The formation energy is from the elements' crystals and molecules, whose runs had their own cutoff and k-meshes, with no correction. The electrons' responses are plain r²SCAN's. The spectrum is of independent electrons on a finer mesh, with the empty bands raised by HSE06's shift. Tauc's line is fitted where α is 30,000 to 200,000 per cm, and no gap is given where it ends well below the cells' lowest transitions. The index is at 633 nm, from ε∞ in a finite field, with that spectrum's dispersion.", "check_against_measurements": {"summary": "Against measurements on dense films and bulk glasses of oxides and oxynitrides, this method's mean error, and its root-mean-square error in a change, were: density 1% low and 5% (45 cases); Young's modulus 18% low and 21% (29 cases); index 1% high and 3% (34 cases); dielectric constant κ 3% low and 37% (76 cases); Tauc gap 13% low and 23% (31 cases, and 1 with no value). Over amorphous materials of all sorts, they were 1% high and 2% for 50 bond lengths, and 1% high and 13% for 53 coordination numbers. No formation energy or thermal conductivity was compared.", "properties": {"density": {"bar": "met", "least_change_taken_as_resolved": "12%"}, "Young's modulus": {"bar": "missed, with an error in a change of 21% (23% among films), against a bar of 11% and 64% for predicting no change", "least_change_taken_as_resolved": "26%"}, "refractive index": {"bar": "missed, with an error in a change of 4.1% among films, against a bar of 3.5% and 19% for predicting no change", "least_change_taken_as_resolved": "7%"}, "dielectric constant κ": {"bar": "missed, with an error in a change of 37% (45% among films), against a bar of 15% and 90% for predicting no change", "least_change_taken_as_resolved": "57%"}, "Tauc gap": {"bar": "missed, with an error in a change of 23%, against a bar of 9% and 39% for predicting no change", "least_change_taken_as_resolved": "26%"}, "mean bond length": {"bar": "missed, with an error in a change of 2.7% among films, against a bar of 2% and 22% for predicting no change", "least_change_taken_as_resolved": "4%"}, "mean coordination number": {"bar": "missed, with an error in a change of 13% (15% among films), against a bar of 10% and 69% for predicting no change", "least_change_taken_as_resolved": "17%"}}}, "known_limit": "In the comparison with measurements, five of nine films with much La or Zr had a calculated κ of 1.6 to 1.8 times the measured one, though two of LaLuO₃ had a third too little. So a rise in κ that comes from adding either may not be real.", "atoms_in_the_cell": {"Al": 5, "Hf": 11, "O": 67, "Ta": 7, "Zr": 10}, "density_g_per_cm3": 7.325, "youngs_modulus_gpa": 131.604, "mean_coordination": 5.939, "mean_bond_length_angstrom": 2.05, "formation_energy_ev_per_atom": -3.466, "bulk_modulus_gpa": 107.294, "shear_modulus_gpa": 50.79, "failures": [], "structure_from_the_learned_potential": {"cubic_cell_side_angstrom": 10.714, "positions_angstrom": {"Al": [[6.504, 2.042, 2.16], [5.721, 4.567, 1.98], [6.708, 7.445, 3.284], [7.271, 6.125, 6.166], [3.719, 9.43, 7.039]], "Hf": [[10.563, 5.155, 9.037], [9.387, 5.559, 3.958], [3.196, 4.592, 8.231], [6.727, 4.23, 9.239], [8.448, 1.051, 4.055], [3.271, 8.815, 3.415], [0.665, 7.386, 1.343], [3.312, 1.547, 3.605], [6.03, 9.755, 1.778], [1.191, 1.654, 9.596], [6.084, 3.637, 5.39]], "O": [[4.763, 3.481, 7.077], [8.532, 4.661, 10.237], [10.408, 7.06, 5.3], [0.006, 1.2, 7.889], [10.703, 3.228, 9.858], [5.024, 8.379, 6.11], [6.992, 7.438, 7.325], [2.003, 4.968, 10.103], [3.861, 9.804, 1.694], [3.301, 10.351, 4.511], [8.39, 2.149, 2.311], [1.353, 8.877, 2.658], [9.808, 7.295, 2.743], [2.114, 1.782, 5.5], [5.31, 8.481, 3.325], [7.984, 4.846, 5.103], [2.986, 5.044, 6.072], [2.126, 10.643, 10.429], [9.805, 6.901, 8.293], [7.021, 4.729, 7.37], [6.386, 5.999, 10.232], [6.128, 3.518, 3.332], [7.545, 0.673, 7.374], [5.047, 1.287, 9.056], [5.316, 8.636, 0.136], [2.421, 7.732, 0.279], [4.714, 2.113, 5.02], [1.392, 5.796, 7.853], [10.561, 9.079, 0.477], [1.706, 0.846, 2.57], [2.721, 3.489, 3.262], [10.536, 1.201, 0.53], [8.889, 9.181, 7.405], [4.086, 4.603, 1.398], [8.673, 10.529, 9.769], [4.431, 6.297, 7.965], [6.568, 6.058, 2.231], [1.71, 5.858, 2.282], [2.46, 0.017, 7.34], [5.628, 5.784, 5.324], [6.357, 3.339, 0.781], [0.399, 9.582, 5.576], [4.688, 3.976, 9.566], [9.818, 10.452, 3.046], [7.511, 8.447, 2.026], [8.112, 9.942, 4.957], [0.202, 4.505, 4.512], [10.258, 6.304, 0.127], [4.63, 1.735, 2.06], [5.015, 10.677, 6.732], [2.582, 2.506, 0.279], [7.756, 2.439, 9.054], [6.682, 0.5, 3.127], [0.539, 3.59, 1.71], [8.04, 7.858, 10.023], [7.844, 7.326, 4.661], [2.612, 8.033, 6.595], [3.16, 6.904, 4.275], [2.469, 2.653, 8.276], [3.946, 8.845, 8.757], [7.621, 2.32, 5.453], [0.58, 8.972, 8.537], [10.01, 1.434, 5.458], [8.923, 4.87, 2.115], [6.443, 9.561, 8.666], [9.754, 4.038, 7.535], [6.398, 0.733, 0.497]], "Ta": [[0.893, 0.561, 6.276], [0.428, 10.562, 1.676], [3.373, 9.199, 10.544], [2.233, 4.285, 1.133], [4.073, 6.718, 6.05], [7.018, 0.597, 9.256], [9.471, 8.858, 9.122]], "Zr": [[2.032, 5.014, 4.231], [8.958, 2.347, 7.126], [3.939, 1.648, 6.907], [9.522, 3.248, 0.932], [4.593, 2.3, 0.036], [8.143, 6.394, 0.709], [5.891, 7.617, 9.09], [6.902, 9.508, 6.623], [9.625, 8.685, 4.319], [0.643, 7.581, 7.079]]}}, "structure_relaxed_by_dft": {"cubic_cell_side_angstrom": 10.664, "positions_angstrom": {"Al": [[6.467, 2.052, 2.172], [5.688, 4.581, 1.968], [6.668, 7.43, 3.312], [7.278, 6.113, 6.14], [3.716, 9.394, 7.007]], "Hf": [[10.52, 5.137, 8.958], [9.338, 5.5, 3.91], [3.181, 4.588, 8.208], [6.684, 4.222, 9.188], [8.426, 1.043, 4.024], [3.204, 8.762, 3.438], [0.664, 7.32, 1.329], [3.294, 1.555, 3.619], [5.965, 9.745, 1.833], [1.184, 1.648, 9.534], [6.079, 3.64, 5.373]], "O": [[4.798, 3.471, 7.091], [8.493, 4.666, 10.156], [10.456, 6.985, 5.134], [0.026, 1.181, 7.83], [10.651, 3.209, 9.768], [5.02, 8.344, 6.107], [6.987, 7.419, 7.296], [1.984, 4.942, 10.049], [3.8, 9.756, 1.734], [3.233, 10.3, 4.549], [8.336, 2.119, 2.282], [1.257, 8.796, 2.706], [9.678, 7.211, 2.615], [2.105, 1.819, 5.476], [5.243, 8.433, 3.356], [7.95, 4.81, 5.07], [3.004, 4.98, 6.056], [2.067, 10.579, 10.457], [9.743, 6.866, 8.178], [7.003, 4.723, 7.321], [6.345, 5.978, 10.201], [6.092, 3.526, 3.316], [7.515, 0.688, 7.359], [5.004, 1.257, 9.038], [5.297, 8.636, 0.16], [2.44, 7.666, 0.316], [4.691, 2.121, 5.013], [1.393, 5.787, 7.78], [10.525, 9.018, 0.443], [1.708, 0.83, 2.565], [2.671, 3.469, 3.231], [10.455, 1.205, 0.504], [8.888, 9.179, 7.379], [4.049, 4.6, 1.403], [8.658, 10.473, 9.739], [4.423, 6.264, 7.933], [6.542, 6.066, 2.233], [1.643, 5.805, 2.31], [2.462, 0.03, 7.328], [5.633, 5.796, 5.276], [6.327, 3.345, 0.783], [0.4, 9.504, 5.524], [4.657, 3.961, 9.546], [9.767, 10.423, 2.966], [7.467, 8.485, 2.097], [8.118, 9.884, 4.91], [0.144, 4.368, 4.482], [10.222, 6.288, 0.071], [4.602, 1.726, 2.066], [5.019, 10.637, 6.696], [2.554, 2.485, 0.278], [7.726, 2.434, 9.069], [6.616, 0.523, 3.169], [0.494, 3.551, 1.674], [8.014, 7.824, 9.978], [7.857, 7.278, 4.642], [2.612, 8.006, 6.548], [3.12, 6.84, 4.26], [2.462, 2.653, 8.242], [3.93, 8.807, 8.726], [7.594, 2.303, 5.423], [0.625, 8.907, 8.495], [9.985, 1.409, 5.413], [8.852, 4.807, 2.074], [6.419, 9.528, 8.63], [9.714, 4.019, 7.467], [6.37, 0.735, 0.521]], "Ta": [[0.914, 0.543, 6.215], [0.456, 10.519, 1.609], [3.363, 9.154, 10.515], [2.195, 4.25, 1.144], [4.06, 6.684, 6.012], [6.998, 0.59, 9.25], [9.466, 8.807, 9.099]], "Zr": [[1.958, 4.957, 4.265], [8.934, 2.312, 7.082], [3.946, 1.651, 6.906], [9.426, 3.21, 0.87], [4.559, 2.294, 0.05], [8.126, 6.374, 0.728], [5.875, 7.59, 9.052], [6.904, 9.479, 6.58], [9.614, 8.643, 4.183], [0.625, 7.565, 6.983]]}}, "run_times": ["melt and quench on the learned potential PET-MAD-S 1.6 (with VASP's single points, to correct its pressure), 6 runs (100 to 103 atoms): 5,325 to 7,138 s each on 4 vCPUs (AMD EPYC, Intel Xeon).", "r²SCAN+rVV10 relaxation in VASP, 6 runs (100 to 103 atoms): 414 to 3,251 s each on 16 vCPUs (AMD EPYC, Intel Xeon).", "r²SCAN response to a field in VASP, 4 runs (100 to 103 atoms): 1,704 to 2,458 s each on 16 vCPUs (AMD EPYC).", "r²SCAN+rVV10 force constants in VASP, 4 runs (100 to 103 atoms): 710 to 834 s each on 16 vCPUs (AMD EPYC).", "r²SCAN+rVV10 elastic constants in VASP, 6 runs (100 to 103 atoms): 848 to 4,474 s each on 16 vCPUs (AMD EPYC, Intel Xeon).", "HSE06 levels in VASP, 4 runs (100 to 103 atoms): 150 to 376 s each on 16 vCPUs (AMD EPYC, Intel Xeon).", "r²SCAN optical spectrum in VASP, 4 runs (100 to 103 atoms): 553 to 1,447 s each on 16 vCPUs (AMD EPYC, Intel Xeon)."]}